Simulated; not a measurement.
{"formula": "YMn2CP", "space_group": "Cmcm", "property": "orbital make-up of the electronic states", "method": {"name": "r²SCAN, with Löwdin's projections of the states", "program": "our DFT code", "known_error": "In our tests on 61 crystals, our DFT code and VASP agreed within 0.05 eV on a centre and 1 point on a share nine times in ten, but another choice of orbitals often changes a share by 10 to 60% of itself, and typically moves a centre by 0.1 eV, or by 0.3 for an early metal's d and 0.7 for a metal's p."}, "notes": ["Our DFT code projects the states on free atoms' orbitals, made orthogonal by Löwdin's method, and our own script averages over energy, so counts and shares are approximate.", "A shell's centre is the mean energy of the middle 80% of its filled states, over all its element's atoms, and its marks are the means around their 10% and 90% points. Its count includes its share of the bonds, so a formally empty shell has one too.", "Energies are from the Fermi level, and states are counted down to −12 eV, or −17 for Y 4d, C 2p and P 3p. A shell may have gaps between its marks, so its centre is a mean and needn't be a level. Weight in a distant band can pull a mark far out, and the centre too.", "Densities of states are of both spins, and are converged to about 5%, except beside narrow peaks and in dips. Those at the Fermi level are averaged over about 0.1 eV, so beside a steep edge they take in its tail.", "The rest of the states lies in shells that aren't named, such as most elements' outer s, or in no orbital, as between the atoms. Most metals' empty p shells aren't projected on, so their neighbours' counts and shares take in part of that weight.", "The d shell of Y is wide enough to take in part of the neighbours' states, so its weight in the filled states and at the Fermi level can be too high.", "The remaining notes are on the crystal's structure and ground state.", "r²SCAN can give a metal moments that are too large, or that the real one lacks, and can choose the wrong order."], "caution": "The crystal's structure or ground state is in some doubt; see the notes after the results.", "values": {"filled_shells": {"Y 4d": {"electrons_per_atom": 2.1, "centre_eV": null, "lower_mark_eV": null, "upper_mark_eV": -1.0}, "Mn 3d": {"electrons_per_atom": 5.8, "centre_eV": -2.87, "lower_mark_eV": -5.2, "upper_mark_eV": -0.9}, "C 2p": {"electrons_per_atom": 3.4, "centre_eV": -3.21, "lower_mark_eV": -4.8, "upper_mark_eV": -1.1}, "P 3p": {"electrons_per_atom": 4.0, "centre_eV": -4.76, "lower_mark_eV": null, "upper_mark_eV": -1.9}}, "states_at_the_fermi_level_per_eV_per_atom": 0.2, "mean_states_per_eV_per_atom_in_ranges_from_the_fermi_level": {"−1.5 to 0 eV": 0.55, "−0.3 to 0 eV": 0.12, "0 to 0.3 eV": 0.38, "0 to 1.5 eV": 0.58}, "shares_at_the_fermi_level_percent": {"Mn 3d": 67, "Y 4d": 15, "C 2p": 3, "P 3p": 3, "the rest": 12}, "states_at_the_fermi_level_per_eV_per_atom_of_its_element": {"Y 4d": 0.15, "Mn 3d": 0.33, "C 2p": 0.031, "P 3p": 0.025}}, "structure": {"cell": {"a": 3.647, "b": 10.941, "c": 7.019}, "sites": [["Y", "4c", 0, 0.4609, 0.25], ["Mn", "8f", 0, 0.1673, 0.0552], ["C", "4a", 0, 0, 0], ["P", "4c", 0, 0.735, 0.25]], "relaxed_in": "r²SCAN", "starting_structure": "a calculated one, made by putting other elements into a structure from the Materials Project or the Crystallography Open Database and relaxing it with the learned potential PET-OMat"}, "ground_state": {"method": "r²SCAN", "program": "our DFT code", "energy_above_hull_meV_per_atom": 67, "magnetic_order": "antiferromagnetic"}, "notes_on_the_results": {"notes": ["Part of Y 4d lies far down, among the s bands, which pull its lower mark down to −10.4 eV, and can pull its centre too, which comes out at −3.69 eV, so neither is given as a value.", "Part of P 3p lies far down, among the s bands, which pull its lower mark down to −6.4 eV, so that isn't given as a value.", "Within 1.5 eV of the Fermi level the density of states, per eV and atom and averaged over about 0.1 eV, is highest (0.89) at −1.00 eV. Within 1.5 eV of the Fermi level it is lowest (0.12) at −0.15 eV.", "The remaining notes are on the crystal's structure and ground state.", "The ground state's bands, in r²SCAN, touch or overlap only slightly, and that functional can close a real gap."]}, "run_times": {"this_property": ["Our DFT code, r²SCAN single point with density of states (10 atoms, 500 k-points, 3,610-point k-mesh for the density of states, spin-polarised): 2.1 min on 16 vCPUs (AMD EPYC)."]}}